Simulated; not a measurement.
{"material": "amorphous Nb₀.₆Zr₀.₄O₂.₃ on 4H-SiC", "family": "amorphous insulators on GaN and silicon carbide", "design": {"channel": "4H-SiC", "host": "Nb", "guest": "Zr", "share": 0.4, "nitrogen": 0}, "what": "one periodic stack of amorphous Nb₀.₆Zr₀.₄O₂.₃ and 4H-SiC(0001), with two interfaces", "formula": "Nb18Zr12C120H24O81Si120", "method": "Quenched from the melt with the learned potential PET-MAD, and partly relaxed in r²SCAN with the channel's inner planes held. The barriers use this stack's line-up, HSE06 edges for the channel, and dielectric-dependent PBE0 edges for the vibrating glass. The channel is two mirrored halves, whose backs are capped with hydrogen and face each other across a gap.", "check_against_measurements": {"summary": "Barriers for holes were compared with 18 photoemission values from three groups, mostly of simple oxides on GaN. A change of insulator within one group's values was 0.63 eV off, against 1.03 eV for predicting no change, but among the metal oxides alone it was hardly better than predicting no change. Barriers for electrons failed the same check (1.6 eV off, no better than no change), and oxynitrides, the interface's own dipole and the other properties are unchecked.", "properties": {"barrier for holes": {"bar": "missed, with an error in a change of 0.63 eV, where 0.5 was allowed and predicting no change gives 1.03", "least_change_taken_as_resolved": "0.65 eV"}}, "failed": {"barrier for electrons": "an error in a change of 1.63 eV, against a bar of 0.50 and 1.60 for predicting no change"}}, "known_limit": "Against 12 measured cases on GaN and SiC, ten of this method's conduction edges were within about 0.8 eV, as often high as low. MgO's was about 3 eV too low, and that of an oxide of Al and Ti 1.5 eV too high. So a change in the barrier for electrons between insulators was no better than predicting none.", "caveats": ["By our own rule, a cell is partly crystallised if its cations' strongest Bragg peak is over half a perfect crystal's. Glassy ones have 0.15 to 0.4 of it, and some lie between.", "The hybrid's gaps of these glasses can miss those of real films by about 2 eV either way. Silica's is 9.9 eV against a measured 8.9 (Afanas'ev and Stesmans, 2000), and MgO's barriers on GaN are 2.3 eV for holes and 0.1 for electrons, against a measured 1.2 and 2.8 (Supardan and colleagues, 2019)."], "quench_ps": 13.8, "partly_crystallised": false, "strongest_bragg_peak_of_the_cations": 0.302, "barriers_ev": {"electrons": -0.316, "holes": 2.355}, "r2scan_gap_at_one_k_point_ev": 1.679, "largest_force_left_ev_angstrom": 0.521, "structure_from_learned_potential": {"lattice_angstrom": [[9.228, 5.328, 0.0], [-9.228, 5.328, 0.0], [0.0, 0.0, 47.463]], "sites_fractional": [["Si", 0.0004, 0.5032, 0.5773], ["Si", 0.1685, 0.8329, 0.5775], ["Si", 0.9984, 0.0037, 0.5788], ["Si", 0.1675, 0.3329, 0.5775], ["Si", 0.3337, 0.6658, 0.5764], ["Si", 0.332, 0.1652, 0.5775], ["Si", 0.5006, 0.504, 0.5775], ["Si", 0.668, 0.8344, 0.5767], ["Si", 0.4968, 0.0008, 0.5781], ["Si", 0.6673, 0.3341, 0.578], ["Si", 0.8335, 0.6685, 0.577], ["Si", 0.8293, 0.1655, 0.5777], ["C", 0.1675, 0.6671, 0.5634], ["C", 0.332, 0.0, 0.5637], ["C", 0.1658, 0.1659, 0.5641], ["C", 0.3336, 0.5002, 0.5638], ["C", 0.5001, 0.8344, 0.5647], ["C", 0.4997, 0.3348, 0.5652], ["C", 0.6675, 0.6678, 0.5635], ["C", 0.8332, 0.0012, 0.5638], ["C", 0.6643, 0.1669, 0.5643], ["C", 0.8332, 0.5015, 0.5644], ["C", 0.001, 0.8358, 0.5654], ["C", 0.9988, 0.334, 0.5651], ["Si", 0.1668, 0.6668, 0.5241], ["Si", 0.333, 1.0, 0.5244], ["Si", 0.1662, 0.1661, 0.5246], ["Si", 0.3334, 0.4999, 0.5243], ["Si", 0.5, 0.8338, 0.5246], ["Si", 0.4998, 0.3335, 0.5249], ["Si", 0.6668, 0.6668, 0.5241], ["Si", 0.8336, 0.0003, 0.5244], ["Si", 0.666, 0.1665, 0.5246], ["Si", 0.8332, 0.5002, 0.5245], ["Si", 0.0003, 0.8342, 0.5249], ["Si", 0.9997, 0.3333, 0.5249], ["C", 0.1667, 0.5, 0.5112], ["C", 0.3333, 0.8333, 0.5112], ["C", 0.1667, 1.0, 0.5112], ["C", 0.3333, 0.3333, 0.5112], ["C", 0.5, 0.6667, 0.5112], ["C", 0.5, 0.1667, 0.5112], ["C", 0.6667, 0.5, 0.5112], ["C", 0.8333, 0.8333, 0.5112], ["C", 0.6667, 1.0, 0.5112], ["C", 0.8333, 0.3333, 0.5112], ["C", 0.0, 0.6667, 0.5112], ["C", 0.0, 0.1667, 0.5112], ["Si", 0.1667, 0.5, 0.4713], ["Si", 0.3333, 0.8333, 0.4713], ["Si", 0.1667, 1.0, 0.4713], ["Si", 0.3333, 0.3333, 0.4713], ["Si", 0.5, 0.6667, 0.4713], ["Si", 0.5, 0.1667, 0.4713], ["Si", 0.6667, 0.5, 0.4713], ["Si", 0.8333, 0.8333, 0.4713], ["Si", 0.6667, 1.0, 0.4713], ["Si", 0.8333, 0.3333, 0.4713], ["Si", 0.0, 0.6667, 0.4713], ["Si", 0.0, 0.1667, 0.4713], ["C", 0.1667, 0.6667, 0.458], ["C", 0.3333, 0.0, 0.458], ["C", 0.1667, 0.1667, 0.458], ["C", 0.3333, 0.5, 0.458], ["C", 0.5, 0.8333, 0.458], ["C", 0.5, 0.3333, 0.458], ["C", 0.6667, 0.6667, 0.458], ["C", 0.8333, 0.0, 0.458], ["C", 0.6667, 0.1667, 0.458], ["C", 0.8333, 0.5, 0.458], ["C", 0.0, 0.8333, 0.458], ["C", 0.0, 0.3333, 0.458], ["Si", 0.1667, 0.6667, 0.4182], ["Si", 0.3333, 0.0, 0.4182], ["Si", 0.1667, 0.1667, 0.4182], ["Si", 0.3333, 0.5, 0.4182], ["Si", 0.5, 0.8333, 0.4182], ["Si", 0.5, 0.3333, 0.4182], ["Si", 0.6667, 0.6667, 0.4182], ["Si", 0.8333, 0.0, 0.4182], ["Si", 0.6667, 0.1667, 0.4182], ["Si", 0.8333, 0.5, 0.4182], ["Si", 0.0, 0.8333, 0.4182], ["Si", 0.0, 0.3333, 0.4182], ["C", 1.0, 0.5, 0.4051], ["C", 0.1667, 0.8333, 0.4051], ["C", 0.0, 0.0, 0.4051], ["C", 0.1667, 0.3333, 0.4051], ["C", 0.3333, 0.6667, 0.4051], ["C", 0.3333, 0.1667, 0.4051], ["C", 0.5, 0.5, 0.4051], ["C", 0.6667, 0.8333, 0.4051], ["C", 0.5, 1.0, 0.4051], ["C", 0.6667, 0.3333, 0.4051], ["C", 0.8333, 0.6667, 0.4051], ["C", 0.8333, 0.1667, 0.4051], ["Si", 1.0, 0.5, 0.3652], ["Si", 0.1667, 0.8333, 0.3652], ["Si", 0.0, 0.0, 0.3652], ["Si", 0.1667, 0.3333, 0.3652], ["Si", 0.3333, 0.6667, 0.3652], ["Si", 0.3333, 0.1667, 0.3652], ["Si", 0.5, 0.5, 0.3652], ["Si", 0.6667, 0.8333, 0.3652], ["Si", 0.5, 1.0, 0.3652], ["Si", 0.6667, 0.3333, 0.3652], ["Si", 0.8333, 0.6667, 0.3652], ["Si", 0.8333, 0.1667, 0.3652], ["C", 0.1667, 0.6667, 0.3519], ["C", 0.3333, 0.0, 0.3519], ["C", 0.1667, 0.1667, 0.3519], ["C", 0.3333, 0.5, 0.3519], ["C", 0.5, 0.8333, 0.3519], ["C", 0.5, 0.3333, 0.3519], ["C", 0.6667, 0.6667, 0.3519], ["C", 0.8333, 0.0, 0.3519], ["C", 0.6667, 0.1667, 0.3519], ["C", 0.8333, 0.5, 0.3519], ["C", 0.0, 0.8333, 0.3519], ["C", 0.0, 0.3333, 0.3519], ["H", 0.1667, 0.6667, 0.3294], ["H", 0.3333, 0.0, 0.3294], ["H", 0.1667, 0.1667, 0.3294], ["H", 0.3333, 0.5, 0.3294], ["H", 0.5, 0.8333, 0.3294], ["H", 0.5, 0.3333, 0.3294], ["H", 0.6667, 0.6667, 0.3294], ["H", 0.8333, 0.0, 0.3294], ["H", 0.6667, 0.1667, 0.3294], ["H", 0.8333, 0.5, 0.3294], ["H", 0.0, 0.8333, 0.3294], ["H", 0.0, 0.3333, 0.3294], ["Si", 0.998, 0.4982, 0.9991], ["Si", 0.1671, 0.8358, 0.9995], ["Si", 0.0026, 0.0057, 0.0], ["Si", 0.1693, 0.3336, 0.0013], ["Si", 0.3323, 0.6679, 0.0008], ["Si", 0.3387, 0.1709, 0.9987], ["Si", 0.4993, 0.5006, 0.0011], ["Si", 0.6683, 0.8343, 0.0009], ["Si", 0.5051, 0.0012, 0.9991], ["Si", 0.6687, 0.3346, 0.9999], ["Si", 0.8324, 0.6707, 0.0008], ["Si", 0.835, 0.1651, 0.0021], ["C", 0.164, 0.6667, 0.0126], ["C", 0.3366, 0.0019, 0.0119], ["C", 0.1707, 0.168, 0.0134], ["C", 0.3335, 0.5011, 0.0139], ["C", 0.5008, 0.8339, 0.0133], ["C", 0.5025, 0.3355, 0.0135], ["C", 0.6652, 0.6671, 0.0139], ["C", 0.835, 0.9991, 0.0144], ["C", 0.6687, 0.1684, 0.0135], ["C", 0.8348, 0.5028, 0.0126], ["C", 0.0014, 0.8372, 0.0128], ["C", 0.002, 0.3348, 0.0134], ["Si", 0.1658, 0.6665, 0.0527], ["Si", 0.3341, 0.0005, 0.0523], ["Si", 0.1676, 0.1667, 0.053], ["Si", 0.3334, 0.5001, 0.0534], ["Si", 0.5002, 0.8337, 0.053], ["Si", 0.5003, 0.3335, 0.053], ["Si", 0.6662, 0.6666, 0.0534], ["Si", 0.8337, 0.9995, 0.0536], ["Si", 0.6665, 0.1668, 0.053], ["Si", 0.8337, 0.5004, 0.0528], ["Si", 0.0004, 0.8343, 0.0528], ["Si", 0.0005, 0.334, 0.0532], ["C", 0.1667, 0.5, 0.0662], ["C", 0.3333, 0.8333, 0.0662], ["C", 0.1667, 1.0, 0.0662], ["C", 0.3333, 0.3333, 0.0662], ["C", 0.5, 0.6667, 0.0662], ["C", 0.5, 0.1667, 0.0662], ["C", 0.6667, 0.5, 0.0662], ["C", 0.8333, 0.8333, 0.0662], ["C", 0.6667, 1.0, 0.0662], ["C", 0.8333, 0.3333, 0.0662], ["C", 0.0, 0.6667, 0.0662], ["C", 0.0, 0.1667, 0.0662], ["Si", 0.1667, 0.5, 0.1061], ["Si", 0.3333, 0.8333, 0.1061], ["Si", 0.1667, 1.0, 0.1061], ["Si", 0.3333, 0.3333, 0.1061], ["Si", 0.5, 0.6667, 0.1061], ["Si", 0.5, 0.1667, 0.1061], ["Si", 0.6667, 0.5, 0.1061], ["Si", 0.8333, 0.8333, 0.1061], ["Si", 0.6667, 1.0, 0.1061], ["Si", 0.8333, 0.3333, 0.1061], ["Si", 0.0, 0.6667, 0.1061], ["Si", 0.0, 0.1667, 0.1061], ["C", 0.1667, 0.6667, 0.1194], ["C", 0.3333, 0.0, 0.1194], ["C", 0.1667, 0.1667, 0.1194], ["C", 0.3333, 0.5, 0.1194], ["C", 0.5, 0.8333, 0.1194], ["C", 0.5, 0.3333, 0.1194], ["C", 0.6667, 0.6667, 0.1194], ["C", 0.8333, 0.0, 0.1194], ["C", 0.6667, 0.1667, 0.1194], ["C", 0.8333, 0.5, 0.1194], ["C", 0.0, 0.8333, 0.1194], ["C", 0.0, 0.3333, 0.1194], ["Si", 0.1667, 0.6667, 0.1592], ["Si", 0.3333, 0.0, 0.1592], ["Si", 0.1667, 0.1667, 0.1592], ["Si", 0.3333, 0.5, 0.1592], ["Si", 0.5, 0.8333, 0.1592], ["Si", 0.5, 0.3333, 0.1592], ["Si", 0.6667, 0.6667, 0.1592], ["Si", 0.8333, 0.0, 0.1592], ["Si", 0.6667, 0.1667, 0.1592], ["Si", 0.8333, 0.5, 0.1592], ["Si", 0.0, 0.8333, 0.1592], ["Si", 0.0, 0.3333, 0.1592], ["C", 1.0, 0.5, 0.1723], ["C", 0.1667, 0.8333, 0.1723], ["C", 0.0, 0.0, 0.1723], ["C", 0.1667, 0.3333, 0.1723], ["C", 0.3333, 0.6667, 0.1723], ["C", 0.3333, 0.1667, 0.1723], ["C", 0.5, 0.5, 0.1723], ["C", 0.6667, 0.8333, 0.1723], ["C", 0.5, 1.0, 0.1723], ["C", 0.6667, 0.3333, 0.1723], ["C", 0.8333, 0.6667, 0.1723], ["C", 0.8333, 0.1667, 0.1723], ["Si", 1.0, 0.5, 0.2122], ["Si", 0.1667, 0.8333, 0.2122], ["Si", 0.0, 0.0, 0.2122], ["Si", 0.1667, 0.3333, 0.2122], ["Si", 0.3333, 0.6667, 0.2122], ["Si", 0.3333, 0.1667, 0.2122], ["Si", 0.5, 0.5, 0.2122], ["Si", 0.6667, 0.8333, 0.2122], ["Si", 0.5, 1.0, 0.2122], ["Si", 0.6667, 0.3333, 0.2122], ["Si", 0.8333, 0.6667, 0.2122], ["Si", 0.8333, 0.1667, 0.2122], ["C", 0.1667, 0.6667, 0.2255], ["C", 0.3333, 0.0, 0.2255], ["C", 0.1667, 0.1667, 0.2255], ["C", 0.3333, 0.5, 0.2255], ["C", 0.5, 0.8333, 0.2255], ["C", 0.5, 0.3333, 0.2255], ["C", 0.6667, 0.6667, 0.2255], ["C", 0.8333, 0.0, 0.2255], ["C", 0.6667, 0.1667, 0.2255], ["C", 0.8333, 0.5, 0.2255], ["C", 0.0, 0.8333, 0.2255], ["C", 0.0, 0.3333, 0.2255], ["H", 0.1667, 0.6667, 0.248], ["H", 0.3333, 0.0, 0.248], ["H", 0.1667, 0.1667, 0.248], ["H", 0.3333, 0.5, 0.248], ["H", 0.5, 0.8333, 0.248], ["H", 0.5, 0.3333, 0.248], ["H", 0.6667, 0.6667, 0.248], ["H", 0.8333, 0.0, 0.248], ["H", 0.6667, 0.1667, 0.248], ["H", 0.8333, 0.5, 0.248], ["H", 0.0, 0.8333, 0.248], ["H", 0.0, 0.3333, 0.248], ["Nb", 0.2116, 0.9852, 0.8373], ["O", 0.8255, 0.6714, 0.6122], ["O", 0.7046, 0.4708, 0.7592], ["O", 0.1791, 0.8233, 0.6118], ["O", 0.9285, 0.7945, 0.9155], ["Nb", 0.3332, 0.9889, 0.6409], ["Zr", 0.3588, 0.5428, 0.9382], ["O", 0.9822, 0.4791, 0.9641], ["O", 0.4053, 0.3154, 0.7352], ["O", 0.002, 0.168, 0.659], ["O", 0.8927, 0.2108, 0.9209], ["O", 0.5227, 0.484, 0.8567], ["Zr", 0.6852, 0.0154, 0.9387], ["O", 0.5856, 0.0235, 0.9037], ["O", 0.7299, 0.6627, 0.8085], ["O", 0.5846, 0.1783, 0.7192], ["Zr", 0.9737, 0.3071, 0.684], ["O", 0.4761, 0.1783, 0.7795], ["O", 0.8322, 0.9348, 0.7848], ["O", 0.1261, 0.4992, 0.6614], ["O", 0.0636, 0.5514, 0.7728], ["O", 0.127, 0.3835, 0.7122], ["O", 0.677, 0.339, 0.6122], ["O", 0.3251, 0.6575, 0.9667], ["O", 0.824, 0.4315, 0.8168], ["Nb", 0.1792, 0.6392, 0.6354], ["O", 0.7306, 0.0842, 0.6705], ["O", 0.8455, 0.4064, 0.8988], ["O", 0.3652, 0.9459, 0.853], ["O", 0.8312, 0.3737, 0.6766], ["O", 0.9911, 0.0168, 0.6133], ["Nb", 0.3753, 0.332, 0.8766], ["Zr", 0.1659, 0.7728, 0.77], ["Zr", 0.8174, 0.0084, 0.6391], ["O", 0.501, 0.8692, 0.7033], ["Nb", 0.8656, 0.4672, 0.7789], ["O", 0.0649, 0.1403, 0.7564], ["Zr", 0.521, 0.3377, 0.939], ["O", 0.1603, 0.1357, 0.702], ["O", 0.3683, 0.3789, 0.9152], ["Nb", 0.5465, 0.2808, 0.7493], ["O", 0.4785, 0.999, 0.6121], ["Nb", 0.7921, 0.7628, 0.7697], ["O", 0.835, 0.5702, 0.8608], ["O", 0.8417, 0.1538, 0.968], ["Nb", 0.7321, 0.7227, 0.9352], ["O", 0.1473, 0.4148, 0.9196], ["O", 0.6785, 0.8396, 0.9663], ["Nb", 0.0837, 0.0176, 0.7319], ["Nb", 0.6767, 0.6504, 0.6365], ["Nb", 0.7122, 0.6268, 0.8461], ["O", 0.601, 0.6929, 0.7586], ["Nb", 0.6559, 0.0588, 0.7078], ["O", 0.4866, 0.1369, 0.6625], ["Zr", 0.6631, 0.3238, 0.6535], ["O", 0.9087, 0.0736, 0.8564], ["O", 0.192, 0.8675, 0.8069], ["O", 0.6517, 0.5039, 0.6611], ["O", 0.0975, 0.1138, 0.9093], ["Nb", 0.044, 0.2177, 0.8345], ["O", 0.8627, 0.1674, 0.7191], ["Zr", 0.1922, 0.1997, 0.6408], ["O", 0.3258, 0.6548, 0.6114], ["Zr", 0.3028, 0.3744, 0.706], ["O", 0.3254, 0.1536, 0.612], ["Zr", 0.8671, 0.1251, 0.7628], ["O", 0.3566, 0.1906, 0.9646], ["O", 0.6658, 0.3347, 0.9655], ["O", 0.1605, 0.8367, 0.9653], ["O", 0.6545, 0.2104, 0.8582], ["O", 0.6771, 0.8314, 0.6112], ["O", 0.3095, 0.9812, 0.9077], ["O", 0.2226, 0.3333, 0.8591], ["O", 0.6614, 0.9677, 0.7453], ["O", 0.0115, 0.0318, 0.9654], ["O", 0.1882, 0.0135, 0.6551], ["O", 0.492, 0.4996, 0.966], ["O", 0.5301, 0.0016, 0.9652], ["O", 0.8002, 0.9311, 0.9189], ["O", 0.9703, 0.2295, 0.8008], ["O", 0.1797, 0.3292, 0.6112], ["O", 0.3554, 0.1671, 0.8579], ["O", 0.1394, 0.1068, 0.8236], ["Nb", 0.9914, 0.4498, 0.9245], ["O", 0.7433, 0.8085, 0.6603], ["O", 0.8208, 0.6851, 0.9669], ["Zr", 0.1314, 0.834, 0.9247], ["O", 0.0701, 0.8937, 0.8643], ["O", 0.509, 0.2587, 0.9001], ["O", 0.3299, 0.355, 0.6658], ["O", 0.173, 0.3308, 0.9663], ["O", 0.8896, 0.8595, 0.7336], ["Nb", 0.0366, 0.1833, 0.9387], ["Nb", 0.8271, 0.379, 0.8569], ["O", 0.3424, 0.7563, 0.7573], ["O", 0.1117, 0.6452, 0.9149], ["O", 0.2783, 0.8077, 0.6589], ["Nb", 0.4727, 0.0732, 0.882], ["O", 0.5377, 0.6958, 0.9223], ["O", 0.515, 0.5287, 0.6118], ["O", 0.9863, 0.3574, 0.8525], ["O", 0.4216, 0.5916, 0.7152], ["O", 0.1913, 0.9306, 0.7436], ["O", 0.94, 0.6987, 0.7732], ["Nb", 0.4871, 0.7559, 0.7364], ["O", 0.6689, 0.5413, 0.9215], ["Zr", 0.9273, 0.9445, 0.8851], ["O", 0.7452, 0.7852, 0.8662], ["O", 0.0115, 0.5253, 0.6116], ["O", 0.8134, 0.149, 0.6117], ["O", 0.8003, 0.2796, 0.7655]]}, "structure_after_r2scan": {"lattice_angstrom": [[9.228, 5.328, 0.0], [-9.228, 5.328, 0.0], [0.0, 0.0, 47.463]], "sites_fractional": [["Si", 0.9995, 0.5023, 0.577], ["Si", 0.1672, 0.8316, 0.5771], ["Si", 0.9979, 0.0028, 0.5784], ["Si", 0.1673, 0.3322, 0.5774], ["Si", 0.3322, 0.6644, 0.5762], ["Si", 0.3312, 0.1645, 0.5772], ["Si", 0.4999, 0.5029, 0.5772], ["Si", 0.6667, 0.8328, 0.5763], ["Si", 0.4958, 0.0002, 0.5779], ["Si", 0.6666, 0.333, 0.5775], ["Si", 0.8327, 0.667, 0.5766], ["Si", 0.8278, 0.1638, 0.5776], ["C", 0.1667, 0.6661, 0.5633], ["C", 0.331, 0.9992, 0.5637], ["C", 0.1654, 0.1654, 0.564], ["C", 0.3329, 0.4994, 0.5638], ["C", 0.4991, 0.8335, 0.5648], ["C", 0.499, 0.3339, 0.5651], ["C", 0.6668, 0.6667, 0.5633], ["C", 0.8322, 0.0001, 0.5637], ["C", 0.6636, 0.1659, 0.5642], ["C", 0.8326, 0.5005, 0.5642], ["C", 0.0002, 0.8348, 0.5654], ["C", 0.9981, 0.3327, 0.5654], ["Si", 0.1667, 0.6666, 0.524], ["Si", 0.3328, 0.9998, 0.5243], ["Si", 0.1661, 0.166, 0.5245], ["Si", 0.3333, 0.4997, 0.5242], ["Si", 0.4998, 0.8336, 0.5246], ["Si", 0.4997, 0.3333, 0.5248], ["Si", 0.6667, 0.6665, 0.524], ["Si", 0.8334, 0.0001, 0.5243], ["Si", 0.6658, 0.1663, 0.5246], ["Si", 0.8331, 0.4999, 0.5244], ["Si", 0.0002, 0.8341, 0.5248], ["Si", 0.9995, 0.333, 0.5249], ["C", 0.1667, 0.5, 0.5112], ["C", 0.3333, 0.8333, 0.5112], ["C", 0.1667, 1.0, 0.5112], ["C", 0.3333, 0.3333, 0.5112], ["C", 0.5, 0.6667, 0.5112], ["C", 0.5, 0.1667, 0.5112], ["C", 0.6667, 0.5, 0.5112], ["C", 0.8333, 0.8333, 0.5112], ["C", 0.6667, 1.0, 0.5112], ["C", 0.8333, 0.3333, 0.5112], ["C", 0.0, 0.6667, 0.5112], ["C", 0.0, 0.1667, 0.5112], ["Si", 0.1667, 0.5, 0.4713], ["Si", 0.3333, 0.8333, 0.4713], ["Si", 0.1667, 1.0, 0.4713], ["Si", 0.3333, 0.3333, 0.4713], ["Si", 0.5, 0.6667, 0.4713], ["Si", 0.5, 0.1667, 0.4713], ["Si", 0.6667, 0.5, 0.4713], ["Si", 0.8333, 0.8333, 0.4713], ["Si", 0.6667, 1.0, 0.4713], ["Si", 0.8333, 0.3333, 0.4713], ["Si", 0.0, 0.6667, 0.4713], ["Si", 0.0, 0.1667, 0.4713], ["C", 0.1667, 0.6667, 0.458], ["C", 0.3333, 0.0, 0.458], ["C", 0.1667, 0.1667, 0.458], ["C", 0.3333, 0.5, 0.458], ["C", 0.5, 0.8333, 0.458], ["C", 0.5, 0.3333, 0.458], ["C", 0.6667, 0.6667, 0.458], ["C", 0.8333, 0.0, 0.458], ["C", 0.6667, 0.1667, 0.458], ["C", 0.8333, 0.5, 0.458], ["C", 0.0, 0.8333, 0.458], ["C", 0.0, 0.3333, 0.458], ["Si", 0.1667, 0.6667, 0.4182], ["Si", 0.3333, 0.0, 0.4182], ["Si", 0.1667, 0.1667, 0.4182], ["Si", 0.3333, 0.5, 0.4182], ["Si", 0.5, 0.8333, 0.4182], ["Si", 0.5, 0.3333, 0.4182], ["Si", 0.6667, 0.6667, 0.4182], ["Si", 0.8333, 0.0, 0.4182], ["Si", 0.6667, 0.1667, 0.4182], ["Si", 0.8333, 0.5, 0.4182], ["Si", 0.0, 0.8333, 0.4182], ["Si", 0.0, 0.3333, 0.4182], ["C", 1.0, 0.5, 0.4051], ["C", 0.1667, 0.8333, 0.4051], ["C", 0.0, 0.0, 0.4051], ["C", 0.1667, 0.3333, 0.4051], ["C", 0.3333, 0.6667, 0.4051], ["C", 0.3333, 0.1667, 0.4051], ["C", 0.5, 0.5, 0.4051], ["C", 0.6667, 0.8333, 0.4051], ["C", 0.5, 1.0, 0.4051], ["C", 0.6667, 0.3333, 0.4051], ["C", 0.8333, 0.6667, 0.4051], ["C", 0.8333, 0.1667, 0.4051], ["Si", 1.0, 0.5, 0.3652], ["Si", 0.1667, 0.8333, 0.3652], ["Si", 0.0, 0.0, 0.3652], ["Si", 0.1667, 0.3333, 0.3652], ["Si", 0.3333, 0.6667, 0.3652], ["Si", 0.3333, 0.1667, 0.3652], ["Si", 0.5, 0.5, 0.3652], ["Si", 0.6667, 0.8333, 0.3652], ["Si", 0.5, 1.0, 0.3652], ["Si", 0.6667, 0.3333, 0.3652], ["Si", 0.8333, 0.6667, 0.3652], ["Si", 0.8333, 0.1667, 0.3652], ["C", 0.1667, 0.6667, 0.3519], ["C", 0.3333, 0.0, 0.3519], ["C", 0.1667, 0.1667, 0.3519], ["C", 0.3333, 0.5, 0.3519], ["C", 0.5, 0.8333, 0.3519], ["C", 0.5, 0.3333, 0.3519], ["C", 0.6667, 0.6667, 0.3519], ["C", 0.8333, 0.0, 0.3519], ["C", 0.6667, 0.1667, 0.3519], ["C", 0.8333, 0.5, 0.3519], ["C", 0.0, 0.8333, 0.3519], ["C", 0.0, 0.3333, 0.3519], ["H", 0.1667, 0.6667, 0.3294], ["H", 0.3333, 0.0, 0.3294], ["H", 0.1667, 0.1667, 0.3294], ["H", 0.3333, 0.5, 0.3294], ["H", 0.5, 0.8333, 0.3294], ["H", 0.5, 0.3333, 0.3294], ["H", 0.6667, 0.6667, 0.3294], ["H", 0.8333, 0.0, 0.3294], ["H", 0.6667, 0.1667, 0.3294], ["H", 0.8333, 0.5, 0.3294], ["H", 0.0, 0.8333, 0.3294], ["H", 0.0, 0.3333, 0.3294], ["Si", 0.9995, 0.4974, 0.9987], ["Si", 0.1677, 0.8327, 0.0009], ["Si", 0.0018, 0.9962, 0.0004], ["Si", 0.1647, 0.3275, 0.0001], ["Si", 0.3326, 0.6642, 0.0009], ["Si", 0.3356, 0.1656, 0.9991], ["Si", 0.4963, 0.4968, 0.0013], ["Si", 0.6689, 0.83, 0.002], ["Si", 0.5011, 0.9969, 0.9999], ["Si", 0.6671, 0.3326, 0.9995], ["Si", 0.8321, 0.666, 0.001], ["Si", 0.8315, 0.1589, 0.9994], ["C", 0.1653, 0.6638, 0.0129], ["C", 0.3356, 0.9996, 0.0129], ["C", 0.1682, 0.1639, 0.0131], ["C", 0.3298, 0.4958, 0.0135], ["C", 0.5008, 0.8309, 0.0136], ["C", 0.5005, 0.332, 0.0133], ["C", 0.6644, 0.6622, 0.0141], ["C", 0.8354, 0.9974, 0.0139], ["C", 0.668, 0.1656, 0.0124], ["C", 0.8343, 0.4991, 0.0123], ["C", 0.9999, 0.8306, 0.0137], ["C", 0.9979, 0.3296, 0.012], ["Si", 0.166, 0.6658, 0.0529], ["Si", 0.334, 0.0004, 0.0528], ["Si", 0.1672, 0.1662, 0.0529], ["Si", 0.3323, 0.4988, 0.0532], ["Si", 0.5, 0.833, 0.0532], ["Si", 0.4999, 0.3328, 0.053], ["Si", 0.6661, 0.6656, 0.0536], ["Si", 0.8339, 0.9999, 0.0533], ["Si", 0.667, 0.1666, 0.0526], ["Si", 0.8337, 0.4998, 0.0527], ["Si", 0.9998, 0.833, 0.0533], ["Si", 0.9993, 0.3325, 0.0525], ["C", 0.1667, 0.5, 0.0662], ["C", 0.3333, 0.8333, 0.0662], ["C", 0.1667, 1.0, 0.0662], ["C", 0.3333, 0.3333, 0.0662], ["C", 0.5, 0.6667, 0.0662], ["C", 0.5, 0.1667, 0.0662], ["C", 0.6667, 0.5, 0.0662], ["C", 0.8333, 0.8333, 0.0662], ["C", 0.6667, 1.0, 0.0662], ["C", 0.8333, 0.3333, 0.0662], ["C", 0.0, 0.6667, 0.0662], ["C", 0.0, 0.1667, 0.0662], ["Si", 0.1667, 0.5, 0.1061], ["Si", 0.3333, 0.8333, 0.1061], ["Si", 0.1667, 1.0, 0.1061], ["Si", 0.3333, 0.3333, 0.1061], ["Si", 0.5, 0.6667, 0.1061], ["Si", 0.5, 0.1667, 0.1061], ["Si", 0.6667, 0.5, 0.1061], ["Si", 0.8333, 0.8333, 0.1061], ["Si", 0.6667, 1.0, 0.1061], ["Si", 0.8333, 0.3333, 0.1061], ["Si", 0.0, 0.6667, 0.1061], ["Si", 0.0, 0.1667, 0.1061], ["C", 0.1667, 0.6667, 0.1194], ["C", 0.3333, 0.0, 0.1194], ["C", 0.1667, 0.1667, 0.1194], ["C", 0.3333, 0.5, 0.1194], ["C", 0.5, 0.8333, 0.1194], ["C", 0.5, 0.3333, 0.1194], ["C", 0.6667, 0.6667, 0.1194], ["C", 0.8333, 0.0, 0.1194], ["C", 0.6667, 0.1667, 0.1194], ["C", 0.8333, 0.5, 0.1194], ["C", 0.0, 0.8333, 0.1194], ["C", 0.0, 0.3333, 0.1194], ["Si", 0.1667, 0.6667, 0.1592], ["Si", 0.3333, 0.0, 0.1592], ["Si", 0.1667, 0.1667, 0.1592], ["Si", 0.3333, 0.5, 0.1592], ["Si", 0.5, 0.8333, 0.1592], ["Si", 0.5, 0.3333, 0.1592], ["Si", 0.6667, 0.6667, 0.1592], ["Si", 0.8333, 0.0, 0.1592], ["Si", 0.6667, 0.1667, 0.1592], ["Si", 0.8333, 0.5, 0.1592], ["Si", 0.0, 0.8333, 0.1592], ["Si", 0.0, 0.3333, 0.1592], ["C", 1.0, 0.5, 0.1723], ["C", 0.1667, 0.8333, 0.1723], ["C", 0.0, 0.0, 0.1723], ["C", 0.1667, 0.3333, 0.1723], ["C", 0.3333, 0.6667, 0.1723], ["C", 0.3333, 0.1667, 0.1723], ["C", 0.5, 0.5, 0.1723], ["C", 0.6667, 0.8333, 0.1723], ["C", 0.5, 1.0, 0.1723], ["C", 0.6667, 0.3333, 0.1723], ["C", 0.8333, 0.6667, 0.1723], ["C", 0.8333, 0.1667, 0.1723], ["Si", 1.0, 0.5, 0.2122], ["Si", 0.1667, 0.8333, 0.2122], ["Si", 0.0, 0.0, 0.2122], ["Si", 0.1667, 0.3333, 0.2122], ["Si", 0.3333, 0.6667, 0.2122], ["Si", 0.3333, 0.1667, 0.2122], ["Si", 0.5, 0.5, 0.2122], ["Si", 0.6667, 0.8333, 0.2122], ["Si", 0.5, 1.0, 0.2122], ["Si", 0.6667, 0.3333, 0.2122], ["Si", 0.8333, 0.6667, 0.2122], ["Si", 0.8333, 0.1667, 0.2122], ["C", 0.1667, 0.6667, 0.2255], ["C", 0.3333, 0.0, 0.2255], ["C", 0.1667, 0.1667, 0.2255], ["C", 0.3333, 0.5, 0.2255], ["C", 0.5, 0.8333, 0.2255], ["C", 0.5, 0.3333, 0.2255], ["C", 0.6667, 0.6667, 0.2255], ["C", 0.8333, 0.0, 0.2255], ["C", 0.6667, 0.1667, 0.2255], ["C", 0.8333, 0.5, 0.2255], ["C", 0.0, 0.8333, 0.2255], ["C", 0.0, 0.3333, 0.2255], ["H", 0.1667, 0.6667, 0.248], ["H", 0.3333, 0.0, 0.248], ["H", 0.1667, 0.1667, 0.248], ["H", 0.3333, 0.5, 0.248], ["H", 0.5, 0.8333, 0.248], ["H", 0.5, 0.3333, 0.248], ["H", 0.6667, 0.6667, 0.248], ["H", 0.8333, 0.0, 0.248], ["H", 0.6667, 0.1667, 0.248], ["H", 0.8333, 0.5, 0.248], ["H", 0.0, 0.8333, 0.248], ["H", 0.0, 0.3333, 0.248], ["Nb", 0.2113, 0.9866, 0.8359], ["O", 0.8255, 0.6683, 0.6119], ["O", 0.6701, 0.4272, 0.7614], ["O", 0.1779, 0.8214, 0.6117], ["O", 0.921, 0.8029, 0.9149], ["Nb", 0.3313, 0.9871, 0.6404], ["Zr", 0.3835, 0.5689, 0.9358], ["O", 0.9961, 0.4915, 0.9637], ["O", 0.3596, 0.2446, 0.7371], ["O", 0.9983, 0.1669, 0.6585], ["O", 0.9791, 0.2793, 0.9198], ["O", 0.5202, 0.4879, 0.8567], ["Zr", 0.6405, 0.9676, 0.9383], ["O", 0.5865, 0.0264, 0.9027], ["O", 0.7432, 0.6895, 0.8125], ["O", 0.5673, 0.1465, 0.7213], ["Zr", 0.9742, 0.3062, 0.6834], ["O", 0.4514, 0.1311, 0.7825], ["O", 0.847, 0.9532, 0.7882], ["O", 0.1212, 0.4973, 0.6612], ["O", 0.043, 0.5348, 0.7687], ["O", 0.1285, 0.3796, 0.7118], ["O", 0.6751, 0.3363, 0.6118], ["O", 0.3336, 0.6569, 0.9667], ["O", 0.8247, 0.432, 0.817], ["Nb", 0.1766, 0.6388, 0.635], ["O", 0.7185, 0.0636, 0.6709], ["O", 0.8761, 0.4308, 0.8979], ["O", 0.3679, 0.9553, 0.8524], ["O", 0.8232, 0.3603, 0.677], ["O", 0.9915, 0.0168, 0.613], ["Nb", 0.3738, 0.3358, 0.8771], ["Zr", 0.1576, 0.7563, 0.7703], ["Zr", 0.8151, 0.0024, 0.6384], ["O", 0.5014, 0.8436, 0.7052], ["Nb", 0.8476, 0.4491, 0.7786], ["O", 0.0812, 0.1621, 0.7564], ["Zr", 0.5092, 0.335, 0.9404], ["O", 0.1427, 0.119, 0.7012], ["O", 0.3573, 0.381, 0.9155], ["Nb", 0.5184, 0.235, 0.7523], ["O", 0.4764, 0.9984, 0.612], ["Nb", 0.8051, 0.7788, 0.7728], ["O", 0.8365, 0.5765, 0.8603], ["O", 0.8281, 0.133, 0.9645], ["Nb", 0.7475, 0.7346, 0.936], ["O", 0.2078, 0.5231, 0.9138], ["O", 0.679, 0.8276, 0.9674], ["Nb", 0.1093, 0.0342, 0.7347], ["Nb", 0.6769, 0.6475, 0.6357], ["Nb", 0.7125, 0.6366, 0.8491], ["O", 0.6155, 0.6928, 0.7614], ["Nb", 0.653, 0.0413, 0.7083], ["O", 0.4829, 0.1369, 0.6622], ["Zr", 0.6603, 0.3205, 0.6526], ["O", 0.9099, 0.0725, 0.8531], ["O", 0.1744, 0.8516, 0.8076], ["O", 0.6519, 0.501, 0.6605], ["O", 0.104, 0.0932, 0.9122], ["Nb", 0.0508, 0.2228, 0.8325], ["O", 0.8581, 0.1634, 0.7188], ["Zr", 0.1892, 0.1968, 0.6404], ["O", 0.3222, 0.6523, 0.6114], ["Zr", 0.2966, 0.3582, 0.708], ["O", 0.3236, 0.1525, 0.612], ["Zr", 0.8747, 0.1248, 0.7623], ["O", 0.3483, 0.178, 0.9643], ["O", 0.6606, 0.338, 0.965], ["O", 0.1707, 0.8424, 0.967], ["O", 0.6585, 0.2227, 0.8599], ["O", 0.6758, 0.8275, 0.6109], ["O", 0.3165, 0.9947, 0.9085], ["O", 0.2204, 0.3329, 0.8591], ["O", 0.6675, 0.9542, 0.7455], ["O", 0.008, 0.9986, 0.9656], ["O", 0.1838, 0.0104, 0.6542], ["O", 0.4841, 0.4929, 0.9662], ["O", 0.514, 0.9912, 0.9656], ["O", 0.8273, 0.9776, 0.9209], ["O", 0.9889, 0.248, 0.799], ["O", 0.1805, 0.3282, 0.6113], ["O", 0.3513, 0.1698, 0.8587], ["O", 0.1519, 0.1166, 0.8212], ["Nb", 0.0304, 0.5034, 0.9239], ["O", 0.746, 0.8053, 0.6597], ["O", 0.8233, 0.6782, 0.9665], ["Zr", 0.1356, 0.8942, 0.9301], ["O", 0.0662, 0.905, 0.8624], ["O", 0.5102, 0.2704, 0.9005], ["O", 0.324, 0.3461, 0.668], ["O", 0.1547, 0.312, 0.965], ["O", 0.9108, 0.8843, 0.7386], ["Nb", 0.0142, 0.1594, 0.9398], ["Nb", 0.8352, 0.3865, 0.858], ["O", 0.3425, 0.7445, 0.7602], ["O", 0.0934, 0.6966, 0.9178], ["O", 0.2806, 0.8079, 0.6585], ["Nb", 0.4716, 0.081, 0.8821], ["O", 0.5589, 0.7504, 0.9227], ["O", 0.5137, 0.5265, 0.6117], ["O", 0.9861, 0.3558, 0.8506], ["O", 0.4236, 0.5669, 0.722], ["O", 0.1897, 0.9125, 0.7443], ["O", 0.923, 0.6832, 0.773], ["Nb", 0.4881, 0.7431, 0.7394], ["O", 0.6462, 0.554, 0.9218], ["Zr", 0.9306, 0.9594, 0.8843], ["O", 0.741, 0.7869, 0.872], ["O", 0.01, 0.5244, 0.6114], ["O", 0.809, 0.1439, 0.6117], ["O", 0.7849, 0.2577, 0.7675]]}, "definitions": "The barrier for holes is the channel's valence edge less the insulator's, and that for electrons is the insulator's conduction edge less the channel's. By our own rule, the glass's valence edge passes over one filled level for every 20 anions, which in oxides usually puts it 0.2 to 0.7 eV under the highest, and with nitrogen can put it further. Its conduction edge passes over up to as many empty levels that are spread over fewer than ten atoms.", "run_times": ["r²SCAN and HSE06 on the channel's crystal (8 atoms): 8 s on 16 vCPUs (Intel Xeon).", "melt, quench and vibrations of the glass with PET-MAD, 6 runs (99 atoms): 1,714 to 1,851 s each on 4 vCPUs (AMD EPYC).", "r²SCAN relaxation of the glass in the DFT code, 6 runs (99 atoms): 218 to 491 s each on 16 vCPUs (Intel Xeon).", "levels of the glass in the DFT code, once with HSE06 and twice with dielectric-dependent PBE0, 6 runs (99 atoms): 232 to 501 s each on 16 vCPUs (AMD EPYC, Intel Xeon).", "melt and quench of the insulator on the channel with PET-MAD, 10 runs (279 atoms): 775 to 1,324 s each on 16 vCPUs (AMD EPYC, Intel Xeon).", "r²SCAN relaxation of the stack in the DFT code, 10 runs (375 atoms): 200 to 402 s each on 16 vCPUs (AMD EPYC, Intel Xeon)."]}